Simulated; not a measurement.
{"title": "A matched pair for the selective deposition of W: W(CO)₆, with BuSH as the inhibitor, on W(110) and on SiO₂", "precursor": "W(CO)₆ [hexacarbonyltungsten]", "inhibitor": "BuSH [butanethiol]", "co-reactant": "H₂ [hydrogen]", "series": ["Selective deposition: each precursor, after BuSH [butanethiol], on two surfaces. The first is bare W(110), and the second is amorphous SiO₂ with 4.1 OH per nm²"], "method": "Plane-wave PAW DFT, on periodic slabs. Learned potentials quenched any glass and proposed the poses and paths, and r²SCAN+rVV10 refined the lowest, so it gives the structures, bond lengths and charges. The other functionals' energies are single points on those structures, with hybrids only where the slab has a gap. A lower pose or path may exist, and only a few sorts of first reaction were searched. On a layer those were up to three sorts at what is left of the surface, and one attack on the inhibitor.", "known_errors": "Such calculations failed our test of whether they predict a measured selectivity. A kinetic rule, which we fixed beforehand, turned their energies into a call of growth on one surface, on the other, or with no selectivity. It was right for 22 of 50 published cases (44%), where always saying “no selectivity” is right for 25. Of the 25 selective cases it got 6 and had 3 backwards, and it called 9 of the other 25 selective. Where all the functionals agreed it was right for 19 of 38. On 24 further cases it got 11, as does that same guess. This tests the slabs, the energies and that rule together, and says nothing of any one energy's accuracy. The simpler comparisons of rates that are given here weren't tested themselves, and neither they nor the methods' agreement should be read as a forecast of whether or where a film grows. Each surface is one small, ideal patch, which is taken to stay as it is. A rate is that of the most reactive site that was found, however scarce, so a face with few such sites can seem as reactive as one with many. Steps, grain boundaries, dirt, later reactions, the precursor's decomposition in the gas and the growth of nuclei are left out, so a ratio of first steps' rates isn't a film's selectivity. This method's transition states missed our check against measurements: r²SCAN+rVV10 put 18 of 19, mostly of small molecules on silicon and metals, lower against the gas than experiments do, and was off by 0.38 eV on average (76% of their mean size, or 3.7 decades in a rate at 250 °C), and rev-vdW-DF2 by 0.30 eV (59%). A second check judged r²SCAN+rVV10's mean errors by pass marks that we fixed beforehand. Its measurements are mostly of small molecules, and its desorptions mostly of weakly bound ones, near 200 K. The 55 free-energy barriers to desorption from metals were 22% off, mostly too high, which passes, but is no better than guessing one value for all (rev-vdW-DF2 was 30% off, mostly too low, and misses). Without Au and Ag r²SCAN+rVV10's error is 32%, which would miss. The 31 on bare oxides and graphite were 18% off, which passes (rev-vdW-DF2 was 29% off, and misses). The 20 prefactors of desorption were 1.5 decades off, mostly too high, which only just passes, but is no better than guessing one value for all. The 16 free-energy barriers to a first reaction on metals were 26% off, mostly too low, which misses (rev-vdW-DF2 was 26% off, mostly too low, and misses). The 14 free-energy barriers to a layer's decomposition on metals were 51% off, mostly too high, which misses, and is no better than guessing one value for all (rev-vdW-DF2 was 50% off, and misses). The worst was four times too high, in a perfect layer that left its fragments no free site, and 3 more layers gave no value. The 10 chances that a precursor reacts at a collision were 4.2 decades off, too high in 8, which misses, and is no better than guessing one value for all (rev-vdW-DF2 was 4.0 decades off, too high in 8, and misses). About half of those references are our estimates from the dose that saturates a face, whereas the calculation is for its best site. The 12 chances that H₂ or CH₄ reacts at a collision with a metal were 1.6 decades off, too high in 12, which passes (rev-vdW-DF2 was 1.0 decades off, too high in 10, and passes). The 43 full layers' densities were 27% off, which misses. On metals the outcome was right for 42 of 43 molecules that react on heating, and 18 of 27 that leave whole, which misses. Another 5 of its slowest cases hadn't ended. No rate was checked for a precursor of Mo, Ru or Hf, on a native oxide, or for any precursor on a layer. The SiO₂ slab isn't in its lowest form. The values here count from the slab as it was prepared, unless they say otherwise.", "definitions": "Energies are electronic ones, in eV, with no zero-point term. A binding energy, a top and a reaction energy count from the surface and the molecule apart, and are negative where they lie lower. A reaction's top is its highest saddle, or what stands in for one, and its products may lie higher still. Its barrier is that top above the whole molecule's bound state, as it's given. No barrier was searched between that state and the gas or a path's start, so the desorption barrier is taken as the binding's size. A reaction's values are those of the site where its path was followed, and its product may lie lower at another. A table of the fastest reaction's rates takes each method's own fastest at each temperature. But on a layer each reaction's way in from the gas was followed too, and gives the top where it's the harder step. A layer's loss counts from the intact layer, with any co-reactant apart. It's that of one of the better-held molecules, so a weaker one may go sooner, and the last ones later. A method that has no value for it is given r²SCAN+rVV10's in the fates. Those and the uptakes are a freshly dosed layer's, before any co-reactant. A star marks what is bound to the surface, and ·H a molecule or ligand that has taken up a hydrogen.", "rates": {"about": "Rates are by transition-state theory, from each named method's energies on r²SCAN+rVV10's structures, with a value for each temperature. The spread is the range of the methods' logarithms. rev-vdW-DF2 and optB88-vdW are close kin, so their agreement shows little. Gases are ideal, with their translation, rigid rotation, symmetry number and spin. Calculated vibrations are r²SCAN+rVV10's harmonic ones, of the whole molecule and of the surface's light atoms that it engages. A small imaginary one counts as real, and any under 50 cm⁻¹ is raised to that. Estimated vibrations come from a rule of ours, which turns a gas's rigid motions into soft vibrations and is fitted to calculated ones, so their prefactors are only typical ones. On 919 calculated states, most of them outside that fit, it misses the free energy's thermal part by 12% on average (about 13-fold in a rate at 280 °C), and by far more with bulky ligands, so it's shifted to match a like calculated state where there is one. For a bulky precursor that is bonded or reacting on an insulator's layer, that shift instead comes from fits of ours to how tightly its structure is held, made on about 4,000 calculated states. With each face left out in turn, they miss those states' thermal part by 5% on average (about threefold in a rate at 250 °C). They're less sure in the most crowded states, and at a top that is no saddle. On a conductor's layer the same fits are used, and are less sure, since they were made on insulators. They're corrected there by half of their mean miss on the clean face, for that precursor or else for others. Every site is taken to cover 0.2 nm², to match the calculated one, to ignore its neighbours and to trap each molecule that strikes it while it's empty. Desorption follows from that by detailed balance. “At once” marks a constant over kT/h, about 10¹³ s⁻¹, where this theory fails and no spread is given. A reaction's rate is how fast an unreacted site is converted for good, if that were its only reaction. A product can fall back until its by-product leaves, or until a further step uses it up, which is assumed to take a second. Only the time that a site spends unreacted is counted, so a rate can exceed that step's. A reaction with no barrier, whose product lies below the bound molecule, is taken straight from the gas, with no wait as that molecule, so its rate is an upper limit. A layer's group that leaves as a molecule counts as lost only once it's in the gas. An H atom that splits off an arriving molecule on a metal is assumed not to return. The rate includes the wait for a molecule, so it can't exceed the collisions, and methods that all reach that limit may still differ on the barrier. Tunnelling, other conformers and a weakly bound molecule's free gliding are left out, so the spread isn't the whole error. These are single steps on an ideal face, and not rates of growth.", "celsius": [150, 250, 350], "pressures_Pa": {"precursor": 10, "inhibitor": 100, "co-reactant": 100}}, "surfaces": {"W(110)": {"is": "bare W(110)", "work_function_eV": {"r²SCAN+rVV10": 4.99}}, "SiO₂": {"is": "amorphous SiO₂ with 4.1 OH per nm²", "note": "This is one patch of 1.5 nm² of one glass, whose sites differ from each other and from other patches'. It has strained small rings, and hollows about 5 Å deep.", "slab's_band_edges_from_the_vacuum_eV": {"r²SCAN+rVV10": {"highest_filled": -8.15, "lowest_empty": -1.93}, "HSE06-D3(BJ)": {"highest_filled": -9.09, "lowest_empty": -1.75}}}}, "precursor_on_the_clean_surfaces": {"W(110)": {"cell": "1.13 nm², 64 atoms before the gas, 3×3 k-points and 540 eV", "doubts": ["Some of these results are doubtful; see the notes after them."], "whole_molecule": {"held_by": "9 bonds between its C and the face's W, 4 bonds between its W and the face's W and 5 bonds between its O and the face's W", "shortest_distances_Å": {"its C to the face's W": 2.02, "its W to the face's W": 2.71, "its O to the face's W": 2.1}, "its_most_stretched_bond": "W–C, by 26%", "bader_charge_of_the_bound_molecule_e": -3.45, "binding_energy_eV": {"r²SCAN+rVV10": -5.54, "rev-vdW-DF2": -4.77, "optB88-vdW": -4.42, "spread": "1.12 eV (20%)"}, "vibrations": "calculated", "desorption": {"log10_prefactor_per_second_at_250_C": 19.9, "log10_rate_constant_per_second": {"r²SCAN+rVV10": [-46.7, -33.9, -25.3], "rev-vdW-DF2": [-37.5, -26.5, -19.1], "optB88-vdW": [-33.3, -23.1, -16.2], "spread": [13.4, 10.8, 9.1]}}}, "fastest_reaction_by_r²SCAN+rVV10_at_250_C": {"equation": "W(CO)₆ → W(CO)₅* + CO*", "doubts": ["Some of these results are doubtful; see the notes after them."], "sort": "scission of its W–CO bond", "lengths_at_its_top_Å": {"W–C, parting": 2.61}, "bader_charge_of_the_gas's_atoms_at_its_end_e": -3.91, "reaction_energy_eV": {"r²SCAN+rVV10": -6.15, "rev-vdW-DF2": -5.34, "optB88-vdW": -4.89, "spread": "1.26 eV (20%)"}, "vibrations": "calculated", "log10_prefactor_per_second_at_250_C": 12.1, "notes_on_the_results": {"doubts": ["Another proposed path, which might be lower, came to nothing in DFT.", "Its reaction energy is that of a lower form of the product, to which no way was calculated."]}}, "notes_on_the_results": {"doubts": ["The bound molecule has a bond far longer than in the gas (W–C, by 26%), so it's only loosely called whole."]}}, "SiO₂": {"cell": "1.45 nm², 101 atoms before the gas, 1×1 k-points and 540 eV", "whole_molecule": {"held_by": "2 hydrogen bonds between its O and the face's H", "shortest_distances_Å": {"its O to the face's H": 1.9}, "bader_charge_of_the_bound_molecule_e": 0.0, "binding_energy_eV": {"r²SCAN+rVV10": -0.77, "rev-vdW-DF2": -0.64, "optB88-vdW": -0.96, "HSE06-D3(BJ)": -0.91, "ωB97M-V": -0.79, "spread": "0.32 eV (42%)"}, "vibrations": "calculated", "desorption": {"log10_prefactor_per_second_at_250_C": 17.7, "log10_rate_constant_per_second": {"r²SCAN+rVV10": [9.9, 11.4, 12.4], "rev-vdW-DF2": [11.3, 12.5, "at once"], "optB88-vdW": [7.5, 9.5, 10.8], "HSE06-D3(BJ)": [8.1, 9.9, 11.2], "ωB97M-V": [9.5, 11.1, 12.1], "spread": [3.8, 3.0, null]}}}, "fastest_reaction_by_r²SCAN+rVV10_at_250_C": {"equation": "W(CO)₆ → W(CO)₅* + CO", "sort": "loss of its CO to the gas", "lengths_at_its_top_Å": {"W–C, parting": 2.97, "W–O, forming": 2.84}, "reaction_energy_with_the_by_product_in_the_gas_eV": {"r²SCAN+rVV10": 0.41, "rev-vdW-DF2": 0.54, "optB88-vdW": 0.19, "HSE06-D3(BJ)": 0.28, "ωB97M-V": 0.17, "spread": "0.37 eV (90%)"}, "desorption_barrier_of_the_by_product_eV": {"r²SCAN+rVV10": 0.11, "rev-vdW-DF2": 0.09, "optB88-vdW": 0.13, "HSE06-D3(BJ)": 0.12, "ωB97M-V": 0.11, "spread": "0.04 eV (36%)"}, "vibrations": "calculated", "log10_prefactor_per_second_at_250_C": 13.2}}}, "inhibitor_on_the_clean_surfaces": {"W(110)": {"cell": "1.13 nm², 64 atoms before the gas, 3×3 k-points and 510 eV", "whole_molecule": {"held_by": "2 bonds between its S and the face's W", "shortest_distances_Å": {"its S to the face's W": 2.42}, "bader_charge_of_the_bound_molecule_e": -0.22, "binding_energy_eV": {"r²SCAN+rVV10": -2.16, "rev-vdW-DF2": -1.87, "optB88-vdW": -1.83, "spread": "0.33 eV (15%)"}, "vibrations": "calculated", "desorption": {"log10_prefactor_per_second_at_250_C": 18.3, "log10_rate_constant_per_second": {"r²SCAN+rVV10": [-6.5, -1.8, 1.4], "rev-vdW-DF2": [-3.0, 1.1, 3.8], "optB88-vdW": [-2.5, 1.5, 4.2], "spread": [4.0, 3.3, 2.8]}}}, "fastest_reaction_by_r²SCAN+rVV10_at_250_C": {"equation": "BuSH → SBu* + H*, by S–H scission", "doubts": ["Some of these results are doubtful; see the notes after them."], "sort": "scission of its S–H bond", "bader_charge_of_the_gas's_atoms_at_its_end_e": -1.09, "vibrations": "calculated", "notes_on_the_results": {"doubts": ["No barrier was found on the path to its product, so its rate is an upper limit."]}}, "other_reactions": [{"equation": "BuSH → C₄H₉* + S* + H*, in which further bonds part too", "doubts": ["Some of these results are doubtful; see the notes after them."], "notes_on_the_results": {"doubts": ["Bonds other than its own changed too, and the energies include that.", "A path with a saddle 0.62 eV lower was passed over, for its poorer product or its other stages.", "Its reaction energy is that of a lower form of the product, to which no way was calculated."]}}]}, "SiO₂": {"cell": "1.45 nm², 101 atoms before the gas, 1×1 k-points and 540 eV", "whole_molecule": {"held_by": "2 hydrogen bonds between its S and the face's H", "shortest_distances_Å": {"its S to the face's H": 2.17}, "bader_charge_of_the_bound_molecule_e": 0.09, "binding_energy_eV": {"r²SCAN+rVV10": -0.94, "rev-vdW-DF2": -0.9, "optB88-vdW": -1.14, "HSE06-D3(BJ)": -1.03, "ωB97M-V": -0.94, "spread": "0.24 eV (26%)"}, "vibrations": "calculated", "desorption": {"log10_prefactor_per_second_at_250_C": 17.4, "log10_rate_constant_per_second": {"r²SCAN+rVV10": [7.6, 9.5, 10.8], "rev-vdW-DF2": [8.1, 9.9, 11.1], "optB88-vdW": [5.2, 7.5, 9.1], "HSE06-D3(BJ)": [6.5, 8.6, 10.0], "ωB97M-V": [7.6, 9.5, 10.8], "spread": [2.9, 2.4, 2.0]}}}, "fastest_reaction_by_r²SCAN+rVV10_at_250_C": {"equation": "OH* + BuSH → SBu* + H₂O", "sort": "condensation of its S–H with the face's O–H group", "lengths_at_its_top_Å": {"S–H, parting": 1.68, "Si–O, parting": 1.74, "H–O, forming": 1.16, "Si–S, forming": 2.47}, "desorption_barrier_of_the_by_product_eV": {"r²SCAN+rVV10": 0.2, "rev-vdW-DF2": 0.06, "optB88-vdW": 0.13, "HSE06-D3(BJ)": 0.06, "ωB97M-V": 0.17, "spread": "0.14 eV (70%)"}, "vibrations": "calculated", "log10_prefactor_per_second_at_250_C": 11.9}, "other_reactions": [{"equation": "BuSH → SBu* + H*, by S–H scission, opening one of the face's Si–O bonds", "notes_on_the_results": {"doubts": ["At 250 °C its product mostly falls back.", "A path with a saddle 0.12 eV lower was passed over, for its poorer product or its other stages."]}}]}}, "inhibitor_layers": {"W(110)": {"form": "a layer of C₄H₉S from BuSH, held by S–W bonds (BuSH → C₄H₉S* + ½ H₂)", "molecules_in_the_cell": 9, "molecules_per_nm2": 6.1, "height_Å": 8.1, "bonds_to_the_face": {"S–W": {"for_each_molecule": 2.9, "mean_Å": 2.48}}, "share_of_the_face_hidden_from_above": 0.99, "widest_opening_from_above_Å": 0.4, "widest_opening_with_one_missing_Å": 3.0, "energy_of_adding_the_first_eV": {"r²SCAN+rVV10": -2.84, "rev-vdW-DF2": -2.58, "optB88-vdW": -2.56, "spread": "0.28 eV (10%)"}, "loss_by_heat": {"equation": "C₄H₉S* → C₄H₉* + S*", "doubts": ["Some of these results are doubtful; see the notes after them."], "vibrations": "calculated and estimated", "notes_on_the_results": {"doubts": ["By r²SCAN+rVV10 at 250 °C its product mostly falls back, so its rate of crossing is an upper limit on its decomposing by this path.", "In C₄H₉S* → C₄H₉* + S* nothing was followed to the gas. Its products were reached by no joined path, and may still lie far above their lowest places. So the molecule may decompose nearly as fast as it crosses that top.", "Its reaction energy is that of a lower form of the product, to which no way was calculated.", "The layer is crowded, in that its weakest molecule gains 0.6 eV less than a lone one in r²SCAN+rVV10. Any one molecule's loss can relieve that, so a fast loss may only thin the layer."]}}, "loss_by_H₂": {"equation": "C₄H₉S* + H₂ → BuSH + H*", "doubts": ["Some of these results are doubtful; see the notes after them."], "note": "In r²SCAN+rVV10 its top is crossed far faster than this, and the rate is set by the escape of what leaves.", "reaction_energy_with_the_by_product_in_the_gas_eV": {"rev-vdW-DF2": 2.11, "optB88-vdW": 2.34}, "vibrations": "calculated", "notes_on_the_results": {"doubts": ["Its path passes through a minimum at -1.21 eV in r²SCAN+rVV10, and its rate includes the wait there, with another state's vibrations standing in for that minimum's.", "Another proposed path, which might be lower, came to nothing in DFT.", "A stretch of its way has no located saddle, and a higher one may lie there.", "This is of H₂'s binding. No bound state of the whole molecule was found.", "The layer is crowded, in that its weakest molecule gains 0.6 eV less than a lone one in r²SCAN+rVV10. Any one molecule's loss can relieve that, so a fast loss may only thin the layer."]}}}, "SiO₂": {"form": "a layer of C₄H₉S from BuSH, held by S–Si bonds, in place of some of the face's OH (BuSH + OH* → C₄H₉S* + H₂O)", "molecules_in_the_cell": 5, "molecules_per_nm2": 3.4, "height_Å": 3.5, "bonds_to_the_face": {"S–Si": {"for_each_molecule": 1.0, "mean_Å": 2.11}}, "share_of_the_face_hidden_from_above": 0.94, "widest_opening_from_above_Å": 1.6, "widest_opening_with_one_missing_Å": 2.4, "face's_protons_left_in_the_cell": {"O–H": 1}, "energy_of_adding_the_first_eV": {"r²SCAN+rVV10": 0.24, "rev-vdW-DF2": 0.19, "optB88-vdW": 0.06, "HSE06-D3(BJ)": 0.06, "ωB97M-V": 0.2, "spread": "0.18 eV (75%)"}, "notes_on_the_results": {"doubts": ["By r²SCAN+rVV10 this form wouldn't be taken up in 100 s at 100 Pa and then stay for a second, between 100 and 300 °C, so the layer may not form.", "At 200 °C, with the inhibitor at 100 Pa and what it gives off at 0.1 Pa, this layer's free energy is about 1.7 eV a cell above that of the clean face, by r²SCAN+rVV10 and a lone molecule's thermal terms. So it would fill only with more of the inhibitor, or less of that gas."]}}}, "precursor_on_a_full_layer": {"W(110)": {"note": "These take the layer as given, though r²SCAN+rVV10 doesn't show it to stay at 150 or 250 or 350 °C.", "cell": "1.48 nm², with 210 atoms in the slab and its layer, 2×2 k-points and a cutoff of 540 eV", "whole_molecule": {"held_by": "no bond or hydrogen bond, going by distances", "shortest_distances_Å": {"its O to an inhibitor's H": 2.72}, "height_of_its_W_above_the_undisturbed_layer's_highest_heavy_atom_Å": 4.2, "bader_charge_of_the_bound_molecule_e": -0.11, "binding_energy_eV": {"r²SCAN+rVV10": -0.33, "rev-vdW-DF2": -0.28, "optB88-vdW": -0.44, "spread": "0.16 eV (48%)"}, "vibrations": "estimated", "desorption": {"log10_rate_constant_per_second": {"r²SCAN+rVV10": ["at once", "at once", "at once"], "rev-vdW-DF2": ["at once", "at once", "at once"], "optB88-vdW": [12.6, "at once", "at once"]}}}, "fastest_reaction_by_r²SCAN+rVV10_at_250_C": {"doubts": ["Its way in between the inhibitors wasn't followed all the way from the gas, and may have a higher point.", "Some of these results are doubtful; see the notes after them."], "sort": "an attack at a lone pair of the inhibitor's S", "lengths_at_its_top_Å": {"W–C, parting": 2.87, "W–S, forming": 2.43}, "reaction_energy_with_the_by_product_in_the_gas_eV": {"r²SCAN+rVV10": 1.29, "rev-vdW-DF2": 1.97, "optB88-vdW": 2.33, "spread": "1.04 eV (81%)"}, "vibrations": "estimated", "log10_prefactor_per_second_at_250_C": 6.5, "notes_on_the_results": {"doubts": ["A constrained structure stands in for its transition state, so its rate is rough.", "Its top is a structure with its bonds held at the far end of the learned potential's path, which was still rising there.", "The path was still rising at its top, so the true one may be higher, unless that rise was only the springs' strain.", "In the learned potential its products didn't keep the equation's bonds while they lay together on the surface, so only their energy apart is given.", "Other bonds changed too, or an inhibitor was pushed up, and the energies include that."]}}}, "SiO₂": "It wasn't calculated, since this layer isn't shown to stay at any of these temperatures, by any of the methods."}, "precursor_on_a_layer_with_one_molecule_missing": {"W(110)": {"note": "These take the layer as given, though r²SCAN+rVV10 doesn't show it to stay at 150 or 250 or 350 °C.", "cell": "1.48 nm², with 196 atoms in the slab and its layer, 2×2 k-points and a cutoff of 540 eV", "whole_molecule": {"held_by": "no bond or hydrogen bond, going by distances", "shortest_distances_Å": {"its C to an inhibitor's H": 2.69}, "height_of_its_W_above_the_undisturbed_layer's_highest_heavy_atom_Å": 2.1, "bader_charge_of_the_bound_molecule_e": -0.13, "binding_energy_eV": {"r²SCAN+rVV10": -0.56, "rev-vdW-DF2": -0.46, "optB88-vdW": -0.73, "spread": "0.27 eV (48%)"}, "vibrations": "estimated", "desorption": {"log10_prefactor_per_second_at_250_C": 16.5, "log10_rate_constant_per_second": {"r²SCAN+rVV10": [11.2, 12.2, 12.9], "rev-vdW-DF2": [12.4, "at once", "at once"], "optB88-vdW": [9.2, 10.6, 11.6], "spread": [3.2, null, null]}}}, "notes_on_the_results": {"doubts": ["The search met a form of the layer that lies 0.20 eV below the one that it was given, and its energies count from that."]}}, "SiO₂": "It wasn't calculated, since this layer isn't shown to stay at any of these temperatures, by any of the methods."}, "comparison": {"about": "These are calculated steps on ideal slabs, and no forecast of whether or where a film grows, even where the methods agree. A rule that we built on such steps called 22 of 50 published cases of selective deposition rightly (44%), where always saying “no selectivity” gets 25. What follows comes from the same states as the rates above. The precursor's uptake is how often an empty site gains it for at least a second. Where the bound molecule stays that long, every collision is assumed to count, less any that a calculated saddle before that state turns back. Otherwise it's the collisions times the chance of its likeliest reaction that leaves its central atom there. It has a range where a product can fall back or carry that atom off, or where the whole molecule, if it ignored its neighbours, would fill most sites but leaves within a second, as the further step that uses that state up takes a second or no time. Where r²SCAN+rVV10 has a by-product leave within that second, its calculated exit is the further step, and gives no range. By our own criterion the inhibitor stays where a lone molecule takes the layer's form within 100 s at 100 Pa, and then can't return to the gas within a second. A form that loses an H to a metal, or an acidic one to a bare metallic nitride's N or a metal's adsorbed O (whose hop to the metal is assumed), stays instead unless it's over 0.2 eV uphill in free energy, with that H adsorbed or gone as H₂ at 0.1 Pa, and always where we lack the H's energy. The layer is then taken to be complete, unless heat removes one of its molecules, or takes one over the top of a scission on a metal (other than a β hydrogen's), within a second, which may only thin it, and the precursor then has no rate. Nor has it where a form that wouldn't last crosses such a top, or loses one of two fragments other than H, sooner than it returns to the gas. Otherwise, where no form stays the surface is taken to be clean, though a few molecules may still break there, and where only another form does, whose layer wasn't calculated, the precursor has no rate. A layer is full by our own cut-off on what a further molecule gains, and a missing molecule's site is as it was before the inhibitor came. Further bonds, cross-links and reactions of a molecule's leftover ligands are left out, and only a few sorts of loss were searched. A form that has given off a by-product is assumed not to return, though on a hydroxylated oxide it might, by taking a neighbouring OH's proton.", "the_inhibitor's_fate": {"W(110)": {"r²SCAN+rVV10": ["thins or decomposes", "thins or decomposes", "thins or decomposes"], "rev-vdW-DF2": ["thins or decomposes", "thins or decomposes", "thins or decomposes"], "optB88-vdW": ["thins or decomposes", "thins or decomposes", "thins or decomposes"]}, "SiO₂": {"r²SCAN+rVV10": ["reacts too slowly to stay", "reacts too slowly to stay", "reacts too slowly to stay"], "rev-vdW-DF2": ["reacts too slowly to stay", "reacts too slowly to stay", "reacts too slowly to stay"], "optB88-vdW": ["reacts too slowly to stay", "reacts too slowly to stay", "reacts too slowly to stay"], "HSE06-D3(BJ)": ["reacts too slowly to stay", "reacts too slowly to stay", "reacts too slowly to stay"], "ωB97M-V": ["reacts too slowly to stay", "reacts too slowly to stay", "reacts too slowly to stay"]}}, "log10_of_the_precursor's_uptake_on_W(110)_over_that_on_SiO₂": {"without the inhibitor": {"r²SCAN+rVV10": [12.5, 11.0, 9.9], "rev-vdW-DF2": [14.0, 12.2, 10.9], "optB88-vdW": [9.5, 8.5, 7.9], "spread": [4.5, 3.7, 3.0]}}, "at_250_C": {"without the inhibitor": "By r²SCAN+rVV10, on W(110) the precursor binds by 5.5 eV and stays, and is assumed to be taken up at every collision, which is an upper limit, as any barrier on its way in is left out. On W(110) its bound state already has a bond far longer than in the gas, and so is partly reacted. On SiO₂ the precursor is taken up by reacting (W(CO)₆ → W(CO)₅* + CO), at about 10^-7 s⁻¹. Its calculated uptake is at least tenfold faster on W(110) by all 3 methods."}}, "run_times": {"about": "Measured hours of all the calculations that this pair draws on, most of which other records share. A card is a GPU.", "programs": ["dft", "dft", "PET-MAD-S 1.6.0", "simple-dftd3 1.7"], "r²SCAN+rVV10": {"core_hours": 1815.32}, "rev-vdW-DF2": {"core_hours": 239.59}, "optB88-vdW": {"core_hours": 199.41}, "HSE06-D3(BJ)": {"core_hours": 10.83, "card_hours": 0.09}, "ωB97M-V": {"core_hours": 21.51, "card_hours": 0.16}, "searches, and other runs": {"core_hours": 606.91, "card_hours": 0.22}}}